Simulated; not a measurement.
{"formula": "SrMg2PtAu", "space_group": "I4mm", "property": "surface energy and work function", "of": {"face": "(1 0 3)", "terminations": ["Mg, with Pt at 0.33 Å beneath it as cut", "Mg, with Au at 0.20 Å beneath it as cut"]}, "method": {"name": "r²SCAN on a slab", "program": "dft", "known_error": "In our r²SCAN tests, work functions were 0.2 eV too low on average and up to 0.7 (37 faces of 16 crystals), and five elements' mean surface energies within 21% of measurement; compounds' are untested."}, "notes": ["The surface stress is rough: in our test on one face of a metal, it went from 0.8 to 1.9 N/m with the mesh and the thickness.", "The cut breaks 15.7 Sr–Mg (3.62 to 3.82 Å), 5.2 Mg–Mg (3.05 Å), 5.2 Sr–Au (3.36 Å), 5.2 Sr–Pt (3.33 Å), 2.6 Mg–Au (2.78 Å), 2.6 Mg–Pt (2.67 Å) and 2.6 Pt–Au (2.74 Å) bonds per nm², for the two new faces together.", "The slab's two sides differ, so its energy and stress are their means, and any pair of numbers is in the order of the terminations.", "The slab is bare and stoichiometric. A learned potential (PET-OMat) chose its cut and starting positions, from which r²SCAN relaxed it, with its middle held. A reconstruction may have been missed, and no other thickness was tried.", "The values leave out spin–orbit coupling."], "values": {"mean_surface_energy_J_per_m2": 0.84, "work_function_eV": [3.32, 3.3], "mean_tensile_surface_stress_averaged_over_directions_N_per_m": 0.7, "outer_atoms_move_out_from_slab_middle_A": [{"Mg": -0.1}, {"Mg": -0.03}]}, "structure": {"cell": {"a": 4.319, "c": 12.112}, "sites": [["Sr", "2a", 0, 0, 0], ["Mg", "4b", 0, 0.5, 0.2403], ["Pt", "2a", 0, 0, 0.6106], ["Au", "2a", 0, 0, 0.3845]], "relaxed_in": "r²SCAN", "starting_structure": "a calculated one from the Open Quantum Materials Database", "slab": {"atoms": 25, "thickness_A": 14.7, "surface_cell": {"a": 4.32, "b": 9.13, "gamma": 103.7}}}, "ground_state": {"method": "r²SCAN", "program": "dft", "energy_above_hull_meV_per_atom": 10, "magnetic_order": "none"}, "run_times": {"this_property": ["The learned potential PET-OMat, first guess at the structure, which DFT may not use (5 atoms): 11 s on 4 vCPUs (AMD EPYC).", "The learned potential PET-OMat, screening and relaxations of candidate slabs, 3 runs (at most 112 atoms): from 29 s (1 face) to 1.8 min (12 faces) on 16 vCPUs, summing to 3.0 min.", "r²SCAN relaxation in a fixed cell, 5 runs (cell with vacuum): from 12 s (15 atoms, 81 k-points, 4 steps) to 2.7 min (40 atoms, 27 k-points, 5 steps) on 16 vCPUs, summing to 6.1 min.", "r²SCAN single point, 7 runs: from 12 s (15 atoms, 169 k-points, cell with vacuum) to 75 s (20 atoms, 104 k-points, cell with vacuum) on 16 vCPUs, summing to 5.1 min.", "r²SCAN single point, 3 runs (5 atoms): from 80 s (1,859 k-points) to 2.4 min (1,716 k-points) on 4 vCPUs (Intel Xeon), summing to 6.0 min.", "Together these used 4.2 vCPU-hours.", "These runs were for 5 cuts of its faces together."]}}